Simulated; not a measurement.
{"defect": "N in place of Si", "passivant": "H", "place": "2.4 Å into the Si₀.₇₅Ge₀.₂₅ from interface 1, strained Si₀.₇₅Ge₀.₂₅(001) under SiO₂", "stack": "SiO₂ on strained Si₀.₇₅Ge₀.₂₅(001)", "series": ["H beside N on the Si site of Si₀.₇₅Ge₀.₂₅ in a stack of SiO₂ on strained Si₀.₇₅Ge₀.₂₅(001), by its depth at interface 1, strained Si₀.₇₅Ge₀.₂₅(001) under SiO₂"], "model": "The clean cell has 208 atoms and is 10.9 × 10.9 Å in the plane. It repeats 18 Å of Si₀.₇₅Ge₀.₂₅ and 12 Å of amorphous SiO₂, with no vacuum. In the plane the Si₀.₇₅Ge₀.₂₅ has r²SCAN's lattice constant of Si (a = 5.444 Å). The alloy is ordered, but its atoms that bond to the film's anions are all Si, and so are those that bear H. Its band edges are those of a 16-atom cell of another order, which in r²SCAN lay within 0.06 eV (about 10% of the gap) of the mean of six random 64-atom ones. The film is one small, fully bonded network of about 2.2 g/cm³, which stands in for the glass. The channel's atoms with one, two and three bonds to O number 2, 5 and 2 at interface 1, and 2, 5 and 0 at interface 2. The cell has the bonds of a model of SiO₂ on Si(001). That is one of 48 networks that were annealed by switching bonds under a model of springs, with six H atoms on chosen sorts of site. The learned potential PET-MAD relaxed the lowest, and r²SCAN chose among eight for a low energy, a clean gap, a small field in the channel and a usual density. The cell was aged until 47 anneals and pushes with PET-MAD proposed nothing that r²SCAN put 0.01 eV lower. r²SCAN then relaxed its atoms and its period. A real interface has many local structures, and this is only one. The disorder of so small a cell leaves a built-in field of about 0.5 V/nm in the film, in HSE06, which shifts its levels with depth. The alloy's order has two planes of pure Si and two of half Ge in turn, which a trend with depth will follow. The three planes beside interface 2 have no Ge.", "method": "Plane-wave PAW DFT in our DFT code, with waves that fade out about a cutoff of 510 eV and end at 561, the one k-point (¼, ¼, ¼) and 0.01 eV of Gaussian smearing. The meta-GGA r²SCAN and the screened hybrid HSE06 each relaxed all the atoms, at a fixed lattice. The learned potential PET-MAD, which knows no charge, relaxed 100 starts of the bare defect and 86 with the passivant, and proposed their forms. Rough neutral single points, and then the relaxed states' orbitals, suggested which charges could be stable with the Fermi level between about -0.2 and 1.2 eV on HSE06's scale below. No charge past ±4 was tried, nor past ±2 in a cell that differs from the clean one only by an O atom or an added H. r²SCAN relaxed the likeliest forms, and any that were built by rule, with the charge +1, 0, −1, −2 or −3 when bare and +2, +1, 0, −1 or −2 with the passivant. In each charge that the bare defect or the passivated one held, it also relaxed any new form among the lowest two that another learned potential found from those forms and 32 or more distortions. For the bare and the passivated defect that search had two rounds, whose starts and forms are counted together, repeats included. The second had more and other distortions, and handed up to twice as many forms to r²SCAN. In the end, in the model of the images, one Gaussian and its dipole were replaced, unless that gave a lower energy, by three Gaussian charges of either sign, at the defect's centre and 4 Å above and below it, which add up to its own and are fitted to the far atoms' potential. The forms were then ranked again. HSE06 relaxed the lowest of them, and further starts. Each charge's lowest state was then solved again with a free spin and a search for lower electronic states. A charge counts only if it stays at the defect, and its periodic images are removed by this study's own solution of Komsa and Pasquarello's model for layered dielectrics. The single points are only of the charges that HSE06 holds. So small a cell can't show a shallow level. A layer's band edges are calculated apart, in the same functional on a k-mesh, and lined up by the potential at its inner atoms. They are the bulk material's, and lack a thin layer's confinement, though a monolayer's are those of the lone sheet. A crystal's have r²SCAN's shift from spin–orbit coupling, which nothing else has, and a glass's lie in the tails of its bands. No energy has vibrations or temperature.", "known_errors": "Against 10 measured activation energies of H₂'s reaction with dangling bonds and of the H's loss, with zero-point terms, HSE06 was 0.35 eV off on average (16% of their size). That missed our marks, but beat predicting no change between like cases. The others' mean misses were: HISS 0.36 eV (17%), r²SCAN 0.39 eV (18%). At the Si and Ge of a channel, its barriers counted from H₂ in the gas were on average 0.33 eV too low (21%), and its energies to free an H atom 0.48 eV too high (18%). Some of the measured barriers count from H₂ dissolved in the oxide, which could move that first error by 0.1 eV (6%) either way. Those are all in Si, SiGe, SiC or SiO₂, and no other material's, passivant's or step's energy was checked. r²SCAN's anharmonic X–H stretches were on average 2.6% from 12 measured ones, some of them on free surfaces. That failed our check, as it did no better between like cases than predicting no change. Against 10 measured levels of dangling bonds at Si and SiC under SiO₂, HSE06 was 0.58 eV off on average (28% of the gap). That failed our check, as it did no better between like cases than predicting no change. On Si its +1/0 levels were on average 0.31 eV too low (28%), and its 0/−1 levels 0.13 eV too high (12%). On SiC those of a C adatom over a second-layer C, which may not be the measured centre, were 2.01 eV too high (62%). Against 46 measured levels of main-group defects in bulk crystals, placed in the middle of such stacks' channels, HSE06 gave a value for 43, and was 0.13 eV off on average (7% of the gap). That missed our marks, but beat predicting no change between like cases. Against 24 measured levels of transition metals placed likewise, HSE06 was 0.18 eV off on average (13% of the gap). That passed our check. Against 9 measured levels in insulators, which are less surely assigned, HSE06 gave a value for 7, and was 0.54 eV off on average (8% of the insulator's calculated gap), mostly too low. That missed our marks, but beat predicting no change between like cases. Against 36 measured valence offsets at insulators, HSE06 was 0.73 eV off on average (36% of their size), mostly too low. That missed our marks, but beat predicting no change between like cases. HSE06's isotropic hyperfine couplings were a median of 22% from 9 measured ones. That missed our marks, but beat predicting no change between like cases. A 4×4 k-mesh moved r²SCAN's formation energies of seven defects by up to 0.03 eV (about 1%) in a stack on Si that is 12 Å wide, and a Si vacancy's by 0.18 eV (about 5%) in one of 11 Å. The search for forms had one round unless the method says two, and it can miss a lower one, above all in a glass. After one round, a harder search put some charge over 0.1 eV lower in r²SCAN in 18 of 70 random defects, by 0.55 eV on average (19% of those formation energies) and up to 1.3. After two, a third round did so in 8 of 50 others, by 0.47 eV on average (23% of those formation energies) and up to 1.0. A state with fewer than two unpaired electrons had our DFT code's light search for lower electronic states, and its standard one lowered none of 180 such states. In 139 defects, VASP's r²SCAN levels on the same structures differed by 0.02 eV on average (0.8% of the first layer's HSE06 gap). In 73 cases drawn at random, a wider search from another seed found a passivated form over 0.1 eV lower in r²SCAN for 21, by up to 3.44 eV (74% of its binding energy). In 69 cases, VASP's r²SCAN binding energy on the same structures differed by 0.03 eV on average (0.5%).", "notes": ["The lone interstitial: In HSE06's charge +1 it brings the new bonds Si55–H209 and Ge61–H209. In HSE06's charge −1 it brings the new bond Si64–H209.", "At a level outside the gap of Si₀.₇₅Ge₀.₂₅, one of the two charges would in time give its carrier to those bands. It stays at the defect here, since this thin cell's gap is wider or its own atoms hold it.", "Bare: In HSE06 these atoms have left their sites in the clean stack, by up to 1.7 Å: in charge +1, 0 and −1, N209 and Si96. The energies and levels of such a charge include that rearrangement.", "With the passivant: In HSE06 these atoms have left their sites in the clean stack, by up to 2.0 Å: in charge +1, N209 and Si96; in charge 0, −1 and −2, Si96. The energies and levels of such a charge include that rearrangement.", "With the passivant: In charge +1 the atoms ended in different forms in HSE06 and r²SCAN, so part of their difference is one of structure."], "conventions": "Edges, levels and orbitals count from each functional's own valence edge of Si₀.₇₅Ge₀.₂₅, where that layer comes nearest to the bare defect, though a lone interstitial inside that layer counts from the edge at its own place. A built-in field makes that edge vary with depth, which moves any energy that changes the charge. A binding energy is what it takes to remove the passivant, and a reaction energy is negative where passivation gives energy off. An energy at an edge or at mid-gap has the Fermi level there in Si₀.₇₅Ge₀.₂₅, and each defect in its lowest held charge. Atoms keep their numbers in the clean stack, added ones follow those, and z runs across the layers. Each near atom is at its periodic image nearest the defect, so a bond may cross the cell's edge. An IAO charge is an atom's charge in our DFT code's intrinsic atomic orbitals.", "band_edges_eV": {"HSE06": {"Si₀.₇₅Ge₀.₂₅": {"valence": 0.0, "conduction": 0.91}, "amorphous SiO₂": {"valence": -3.74, "conduction": 3.73}}, "HISS": {"Si₀.₇₅Ge₀.₂₅": {"valence": 0.0, "conduction": 1.17}, "amorphous SiO₂": {"valence": -4.26, "conduction": 4.28}}, "TASK": {"Si₀.₇₅Ge₀.₂₅": {"valence": 0.0, "conduction": 0.84}, "amorphous SiO₂": {"valence": -3.56, "conduction": 4.94}}, "r²SCAN": {"Si₀.₇₅Ge₀.₂₅": {"valence": 0.0, "conduction": 0.57}, "amorphous SiO₂": {"valence": -3.14, "conduction": 3.22}}, "G₀W₀ from HSE06, in the bulk crystal, on HSE06's scale, with no like correction to the defect's levels": {"known_error": "G₀W₀'s edges aren't shown to be better than the hybrids'. It has no vertex terms or vibrations, its gap of Si is 1.41 eV, or 26% over the 1.12 measured at room temperature, and a start from r²SCAN made seven crystals' gaps 6 to 15% narrower.", "Si₀.₇₅Ge₀.₂₅": {"valence": -0.55, "conduction": 0.63}}}, "binding_energy_eV": {"against a free H atom": {"with both in charge +1": {"HSE06": 2.38, "HISS": 2.46, "r²SCAN": 2.48}, "with both in charge 0": {"HSE06": 2.45, "HISS": 2.41, "r²SCAN": 2.58}, "with both in charge −1": {"HSE06": 2.39, "HISS": 2.47, "r²SCAN": 2.46}, "at the valence edge": {"HSE06": 2.45, "HISS": 2.46, "r²SCAN": 2.58}, "at mid-gap": {"HSE06": 2.45, "HISS": 2.41, "r²SCAN": 2.58}, "at the conduction edge": {"HSE06": 2.39, "HISS": 2.47, "r²SCAN": 2.46}}, "against interstitial H, as found at one place 8.3 Å into the Si₀.₇₅Ge₀.₂₅": {"at the valence edge, where HSE06 gives that the charge +1": {"HSE06": 1.29, "r²SCAN": 1.53}, "at mid-gap, where HSE06 gives that the charge −1": {"HSE06": 1.74, "r²SCAN": 1.74}, "at the conduction edge, where HSE06 gives that the charge −1": {"HSE06": 1.23, "r²SCAN": 1.34}}}, "reaction_energy_at_mid-gap_eV": {"exchanging atoms with H₂ molecules": {"HSE06": -0.18, "HISS": -0.15, "r²SCAN": -0.24}}, "effect on the gap of Si₀.₇₅Ge₀.₂₅": {"bare, it has a deep level in the gap; with the passivant, it has a deep level in the gap": ["HSE06", "HISS", "TASK", "r²SCAN"]}, "lowest_held_charges_as_the_Fermi_level_rises_through_that_gap": {"bare": {"HSE06": ["0", "−1"], "HISS": ["+1", "0", "−1"], "TASK": ["0", "−1"], "r²SCAN": ["0", "−1"]}, "passivated": {"HSE06": ["0", "−1"], "HISS": ["+1", "0", "−1"], "TASK": ["0", "−1"], "r²SCAN": ["0", "−1"]}}, "charge_transition_levels_eV": {"bare": {"+1/0": {"HSE06": -0.05, "HISS": 0.03, "TASK": -0.27, "r²SCAN": -0.22}, "0/−1": {"HSE06": 0.65, "HISS": 0.97, "TASK": 0.56, "r²SCAN": 0.43}}, "passivated": {"+1/0": {"HSE06": -0.12, "HISS": 0.07, "TASK": -0.57, "r²SCAN": -0.32}, "0/−1": {"HSE06": 0.71, "HISS": 0.91, "TASK": 0.55, "r²SCAN": 0.54}, "−1/−2": {"HSE06": 1.37, "HISS": 1.59}}}, "agreement_of_the_functionals": {"spread_of_the_binding_energy_at_mid-gap": "0.17 eV, or 7% of HSE06's binding energy", "all_give_the_reaction_with_the_elements_one_sign": true}, "bare_at_mid-gap_in_HSE06": [{"charge": "0", "net_spin_moment_mu_B": 1, "atoms": [{"atom": "N209", "bonds_angstrom": {"Si96": 1.745, "Si89": 1.807, "Si87": 1.828}, "bond_angles_degrees": [113.0, 113.5, 122.5], "iao_charge": -1.03}, {"atom": "Si88", "bonds_angstrom": {"Si80": 2.312, "Si75": 2.342, "Ge91": 2.377}, "bond_angles_degrees": [109.6, 109.7, 113.8], "iao_charge": 0.0, "iao_charge_in_the_clean_stack": 0.03}, {"atom": "Si87", "bonds_angstrom": {"N209": 1.828, "Si78": 2.321, "Ge93": 2.456, "Si79": 2.491}, "bond_angles_degrees": [97.2, 98.5, 98.5, 110.1, 117.7, 135.8], "iao_charge": 0.43, "iao_charge_in_the_clean_stack": 0.02}, {"atom": "Si96", "bonds_angstrom": {"O196": 1.632, "O144": 1.654, "N209": 1.745, "Ge103": 2.453}, "bond_angles_degrees": [101.7, 103.5, 107.3, 113.3, 114.4, 116.7], "iao_charge": 1.36, "iao_charge_in_the_clean_stack": -0.08}], "new_bonds_angstrom": {"Si87–N209": 1.83, "Si89–N209": 1.81, "Si96–O144": 1.65, "Si96–O196": 1.63, "Si96–N209": 1.75}, "broken_bonds_angstrom": {"Si87–Si96": 2.98, "Si88–Si96": 4.02}, "largest_move_of_a_host_atom_angstrom": {"within 5 Å": 1.73, "beyond": 0.97}, "hirshfeld_spins": {"Si88": 0.51}, "hyperfine_couplings_MHz": [{"atom": "Si88", "isotope": "Si-29", "isotropic": -311.5, "principal_values": [-440.9, -246.8, -246.7]}, {"atom": "Si81", "isotope": "Si-29", "isotropic": -27.9, "principal_values": [-41.0, -21.9, -21.0]}, {"atom": "N209", "isotope": "N-14", "isotropic": 17.2, "principal_values": [15.6, 15.7, 20.4]}, {"atom": "Ge91", "isotope": "Ge-73", "isotropic": -6.2, "principal_values": [-8.3, -5.5, -4.6]}], "included_correction_for_periodic_images_eV": 0.0}], "passivated_in_HSE06": [{"charge": "+1", "net_spin_moment_mu_B": 1, "atoms": [{"atom": "N209", "bonds_angstrom": {"H210": 1.043, "Si96": 1.821, "Si89": 1.934, "Si87": 2.028}, "bond_angles_degrees": [101.7, 105.1, 105.8, 110.4, 112.7, 119.4], "iao_charge": -0.86}, {"atom": "H210", "bonds_angstrom": {"N209": 1.043}, "iao_charge": 0.27}, {"atom": "Si88", "bonds_angstrom": {"Si80": 2.301, "Si75": 2.34, "Ge91": 2.361}, "bond_angles_degrees": [111.6, 113.5, 116.6], "iao_charge": -0.06, "iao_charge_in_the_clean_stack": 0.03}, {"atom": "Si87", "bonds_angstrom": {"N209": 2.028, "Si78": 2.32, "Ge93": 2.435, "Si79": 2.455}, "bond_angles_degrees": [94.9, 101.2, 101.7, 109.3, 120.7, 130.6], "iao_charge": 0.32, "iao_charge_in_the_clean_stack": 0.02}, {"atom": "Si96", "bonds_angstrom": {"O196": 1.621, "O144": 1.632, "N209": 1.821, "Ge103": 2.443}, "bond_angles_degrees": [100.3, 103.6, 109.6, 109.6, 114.3, 119.4], "iao_charge": 1.35, "iao_charge_in_the_clean_stack": -0.08}], "new_bonds_angstrom": {"Si87–N209": 2.03, "Si89–N209": 1.93, "Si96–O144": 1.63, "Si96–O196": 1.62, "Si96–N209": 1.82, "N209–H210": 1.04}, "broken_bonds_angstrom": {"Si87–Si96": 3.16, "Si88–Si96": 4.23}, "largest_move_of_a_host_atom_angstrom": {"within 5 Å": 1.79, "beyond": 0.94}, "hirshfeld_spins": {"Si88": 0.44}, "hyperfine_couplings_MHz": [{"atom": "Si88", "isotope": "Si-29", "isotropic": -131.9, "principal_values": [-254.0, -71.1, -70.7]}, {"atom": "Si81", "isotope": "Si-29", "isotropic": -21.4, "principal_values": [-34.9, -15.1, -14.2]}, {"atom": "H210", "isotope": "H-1", "isotropic": -15.3, "principal_values": [-32.6, -31.6, 18.4]}, {"atom": "N209", "isotope": "N-14", "isotropic": 27.4, "principal_values": [24.9, 25.0, 32.1]}], "localised_orbitals": [{"eV": 0.32, "spin": "down", "filling": 0.0, "share_on_the_near_atoms": 0.65, "largest_shares": {"Si88": 0.28, "H210": 0.12, "Si75": 0.04}}], "included_correction_for_periodic_images_eV": 0.04}, {"charge": "0", "net_spin_moment_mu_B": 0, "atoms": [{"atom": "N209", "bonds_angstrom": {"H210": 1.016, "Si96": 1.707, "Si89": 1.724}, "bond_angles_degrees": [112.3, 115.2, 131.6], "iao_charge": -1.02}, {"atom": "H210", "bonds_angstrom": {"N209": 1.016}, "iao_charge": 0.27}, {"atom": "Si87", "bonds_angstrom": {"Si79": 2.309, "Si78": 2.334, "Ge93": 2.446}, "bond_angles_degrees": [108.1, 109.2, 110.8], "iao_charge": -0.04, "iao_charge_in_the_clean_stack": 0.02}, {"atom": "Si96", "bonds_angstrom": {"O196": 1.632, "O144": 1.646, "N209": 1.707, "Ge103": 2.477}, "bond_angles_degrees": [99.4, 106.5, 107.0, 109.2, 115.6, 118.3], "iao_charge": 1.38, "iao_charge_in_the_clean_stack": -0.08}, {"atom": "Si88", "bonds_angstrom": {"Si80": 2.3, "Si75": 2.341, "Ge91": 2.418}, "bond_angles_degrees": [108.7, 109.5, 111.7], "iao_charge": -0.06, "iao_charge_in_the_clean_stack": 0.03}], "new_bonds_angstrom": {"Si89–N209": 1.72, "Si96–O144": 1.65, "Si96–O196": 1.63, "Si96–N209": 1.71, "N209–H210": 1.02}, "broken_bonds_angstrom": {"Si87–Si96": 3.62, "Si88–Si96": 4.16}, "largest_move_of_a_host_atom_angstrom": {"within 5 Å": 2.03, "beyond": 0.54}, "hirshfeld_spins": {"Si87": -0.12, "Si88": 0.12}, "localised_orbitals": [{"eV": 0.78, "spin": "down", "filling": 0.0, "share_on_the_near_atoms": 0.57, "largest_shares": {"Si88": 0.23, "Si87": 0.16, "H210": 0.05, "Ge91": 0.04}}, {"eV": 0.79, "spin": "up", "filling": 0.0, "share_on_the_near_atoms": 0.56, "largest_shares": {"Si87": 0.25, "Si88": 0.14, "Ge93": 0.04, "H210": 0.04}}], "included_correction_for_periodic_images_eV": 0.0, "near_atoms_angstrom": {"N209": [0.16, 0.32, 0.36], "H210": [-0.16, -0.32, -0.36], "Si96": [-0.73, 0.17, 1.81], "Si89": [1.29, 1.51, -0.16], "Si88": [0.2, -2.33, -1.38], "Si87": [-2.46, 0.37, -1.37], "O144": [-1.31, 1.67, 2.16], "O196": [0.28, -0.25, 3.02], "O107": [1.87, 2.2, 1.18], "Si83": [2.92, 0.38, -1.39], "Si75": [1.56, -0.97, -2.71], "Si78": [-1.15, 1.73, -2.74], "Si86": [0.2, 3.12, -1.46], "Ge103": [-2.37, -1.68, 1.99], "Si101": [-2.21, 2.88, 1.51], "Ge91": [1.58, -3.68, 0.07], "Si131": [1.13, -1.52, 3.58], "O190": [2.43, -1.85, 2.69], "Si72": [0.21, 0.38, -4.08], "Ge93": [-3.82, 1.71, 0.16], "Si80": [-1.12, -3.73, -2.66], "Si79": [-3.86, -0.87, -2.73]}}, {"charge": "−1", "net_spin_moment_mu_B": 1, "atoms": [{"atom": "N209", "bonds_angstrom": {"H210": 1.024, "Si96": 1.695, "Si89": 1.715}, "bond_angles_degrees": [111.0, 115.1, 133.3], "iao_charge": -1.02}, {"atom": "H210", "bonds_angstrom": {"N209": 1.024}, "iao_charge": 0.27}, {"atom": "Si87", "bonds_angstrom": {"Si79": 2.313, "Si78": 2.349, "Ge93": 2.437}, "bond_angles_degrees": [104.2, 107.8, 108.6], "iao_charge": -0.13, "iao_charge_in_the_clean_stack": 0.02}, {"atom": "Si96", "bonds_angstrom": {"O196": 1.642, "O144": 1.645, "N209": 1.695, "Ge103": 2.475}, "bond_angles_degrees": [98.7, 106.9, 107.3, 108.7, 115.4, 118.7], "iao_charge": 1.38, "iao_charge_in_the_clean_stack": -0.08}, {"atom": "Si88", "bonds_angstrom": {"Si80": 2.301, "Si75": 2.356, "Ge91": 2.412}, "bond_angles_degrees": [106.2, 106.9, 107.5], "iao_charge": -0.19, "iao_charge_in_the_clean_stack": 0.03}], "new_bonds_angstrom": {"Si89–N209": 1.72, "Si96–O144": 1.65, "Si96–O196": 1.64, "Si96–N209": 1.7, "N209–H210": 1.02}, "broken_bonds_angstrom": {"Si87–Si96": 3.53, "Si88–Si96": 4.07}, "largest_move_of_a_host_atom_angstrom": {"within 5 Å": 2.03, "beyond": 0.54}, "hirshfeld_spins": {"Si87": 0.28, "Si88": 0.2, "Ge93": 0.05}, "hyperfine_couplings_MHz": [{"atom": "Si87", "isotope": "Si-29", "isotropic": -364.9, "principal_values": [-435.5, -330.7, -328.6]}, {"atom": "Si88", "isotope": "Si-29", "isotropic": -284.8, "principal_values": [-337.1, -259.7, -257.6]}, {"atom": "Ge91", "isotope": "Ge-73", "isotropic": -11.0, "principal_values": [-15.3, -9.0, -8.7]}, {"atom": "Si82", "isotope": "Si-29", "isotropic": -4.4, "principal_values": [-14.6, 0.4, 0.9]}], "localised_orbitals": [{"eV": 0.65, "spin": "up", "filling": 1.0, "share_on_the_near_atoms": 0.56, "largest_shares": {"Si87": 0.2, "Si88": 0.17, "Ge93": 0.05, "H210": 0.04}}], "included_correction_for_periodic_images_eV": 0.06}, {"charge": "−2", "net_spin_moment_mu_B": 0, "atoms": [{"atom": "N209", "bonds_angstrom": {"H210": 1.032, "Si96": 1.689, "Si89": 1.708}, "bond_angles_degrees": [109.5, 114.9, 134.6], "iao_charge": -1.03}, {"atom": "H210", "bonds_angstrom": {"N209": 1.032}, "iao_charge": 0.27}, {"atom": "Si87", "bonds_angstrom": {"Si79": 2.319, "Si78": 2.361, "Ge93": 2.433}, "bond_angles_degrees": [99.7, 105.5, 105.6], "iao_charge": -0.24, "iao_charge_in_the_clean_stack": 0.02}, {"atom": "Si96", "bonds_angstrom": {"O144": 1.645, "O196": 1.653, "N209": 1.689, "Ge103": 2.468}, "bond_angles_degrees": [97.8, 106.7, 107.3, 108.4, 115.3, 119.7], "iao_charge": 1.38, "iao_charge_in_the_clean_stack": -0.08}, {"atom": "Si88", "bonds_angstrom": {"Si80": 2.303, "Si75": 2.374, "Ge91": 2.397}, "bond_angles_degrees": [103.6, 104.1, 106.1], "iao_charge": -0.26, "iao_charge_in_the_clean_stack": 0.03}], "new_bonds_angstrom": {"Si89–N209": 1.71, "Si96–O144": 1.64, "Si96–O196": 1.65, "Si96–N209": 1.69, "N209–H210": 1.03}, "broken_bonds_angstrom": {"Si87–Si96": 3.42, "Si88–Si96": 3.97}, "largest_move_of_a_host_atom_angstrom": {"within 5 Å": 2.01, "beyond": 0.54}, "hirshfeld_spins": {"Si87": -0.08, "Si88": -0.05, "Ge93": -0.02, "Ge91": -0.01}, "localised_orbitals": [{"eV": 1.1, "spin": "down", "filling": 1.0, "share_on_the_near_atoms": 0.56, "largest_shares": {"Si87": 0.2, "Si88": 0.17, "Ge93": 0.05, "Ge91": 0.04}}, {"eV": 1.3, "spin": "up", "filling": 1.0, "share_on_the_near_atoms": 0.41, "largest_shares": {"Si87": 0.14, "Si88": 0.12, "Ge93": 0.04, "Ge91": 0.03}}], "included_correction_for_periodic_images_eV": 0.23}], "hydrogen's_vibrations_in_r²SCAN": {"charge": "0", "stretches_with_only_that_bond's_atoms_moving_per_cm": [{"bond": "N209–H210", "length_angstrom": 1.02, "with_H": {"harmonic": 3262, "anharmonic_fundamental": 2988}, "with_D": {"harmonic": 2384, "anharmonic_fundamental": 2240}}], "harmonic_modes_of_its_H_with_all_other_atoms_held_per_cm": [425, 1115, 3155], "their_zero_point_energy_eV": {"H": 0.291, "D": 0.206}}, "higher_forms_with_the_passivant": {"charge +1": {"HSE06": [{"eV_higher": 0.03, "net_spin_moment_mu_B": 1, "new_bonds_angstrom": {"Si89–N209": 1.74, "Si96–O144": 1.64, "Si96–O196": 1.63, "Si96–N209": 1.72, "N209–H210": 1.02}, "broken_bonds_angstrom": {"Si87–Si96": 3.75, "Si88–Si96": 4.32}}], "r²SCAN": [{"eV_higher": 0.13, "net_spin_moment_mu_B": 1, "new_bonds_angstrom": {"Si87–N209": 2.07, "Si89–N209": 1.93, "Si96–O144": 1.64, "Si96–O196": 1.62, "Si96–N209": 1.82, "N209–H210": 1.05}, "broken_bonds_angstrom": {"Si87–Si96": 3.19, "Si88–Si96": 4.21}}, {"eV_higher": 0.86, "net_spin_moment_mu_B": 1, "new_bonds_angstrom": {"Si87–N209": 1.85, "Si89–N209": 1.82, "Si96–O144": 1.81, "Si96–O196": 1.62, "Si96–N209": 1.72, "O144–H210": 1.0}, "broken_bonds_angstrom": {"Si87–Si96": 3.01, "Si88–Si96": 3.9}}, {"eV_higher": 0.95, "net_spin_moment_mu_B": 1, "new_bonds_angstrom": {"Si87–N209": 1.85, "Si89–N209": 1.78, "Si96–O144": 1.66, "Si96–O196": 1.67, "Si96–N209": 1.75, "O107–H210": 0.99}, "broken_bonds_angstrom": {"Si87–Si96": 3.0, "Si88–Si96": 4.0}}, {"eV_higher": 1.21, "net_spin_moment_mu_B": 1, "new_bonds_angstrom": {"Si87–N209": 1.86, "Si89–N209": 1.81, "Si96–O144": 1.64, "Si96–O196": 1.81, "Si96–N209": 1.72, "O196–H210": 1.01}, "broken_bonds_angstrom": {"Si87–Si96": 2.93, "Si88–Si96": 4.03}}]}, "charge 0": {"HSE06": [{"eV_higher": 0.14, "net_spin_moment_mu_B": 0, "new_bonds_angstrom": {"Si87–N209": 1.99, "Si89–N209": 1.91, "Si96–O144": 1.64, "Si96–O196": 1.62, "Si96–N209": 1.8, "N209–H210": 1.09}, "broken_bonds_angstrom": {"Si87–Si96": 3.13, "Si88–Si96": 3.98}}, {"eV_higher": 0.31, "net_spin_moment_mu_B": 2, "new_bonds_angstrom": {"Si89–N209": 1.73, "Si96–O144": 1.64, "Si96–O196": 1.64, "Si96–N209": 1.7, "N209–H210": 1.02}, "broken_bonds_angstrom": {"Si87–Si96": 3.63, "Si88–Si96": 4.26}}], "r²SCAN": [{"eV_higher": 0.28, "net_spin_moment_mu_B": 0, "new_bonds_angstrom": {"Si87–N209": 2.01, "Si89–N209": 1.9, "Si96–O144": 1.64, "Si96–O196": 1.63, "Si96–N209": 1.8, "N209–H210": 1.11}, "broken_bonds_angstrom": {"Si87–Si96": 3.15, "Si88–Si96": 3.98}}, {"eV_higher": 0.33, "net_spin_moment_mu_B": 0, "new_bonds_angstrom": {"Si88–N209": 1.83, "Si89–N209": 1.8, "Si96–O144": 1.69, "Si96–N209": 1.75, "O196–H210": 0.97}, "broken_bonds_angstrom": {"Si88–Si96": 3.09}}, {"eV_higher": 1.36, "net_spin_moment_mu_B": 0, "new_bonds_angstrom": {"Si88–N209": 1.82, "Si89–N209": 1.8, "Si96–O144": 1.92, "Si96–O196": 1.72, "Si96–N209": 1.76, "O144–H210": 0.97}, "broken_bonds_angstrom": {"Si87–Si96": 2.75, "Si88–Si96": 3.09}}, {"eV_higher": 1.4, "net_spin_moment_mu_B": 0, "new_bonds_angstrom": {"Si88–N209": 1.84, "Si89–N209": 1.77, "Si96–O144": 1.67, "Si96–O196": 1.7, "Si96–N209": 1.77, "O107–H210": 0.98}, "broken_bonds_angstrom": {"Si87–Si96": 3.1, "Si88–Si96": 3.19}}, {"eV_higher": 1.71, "net_spin_moment_mu_B": 0, "new_bonds_angstrom": {"Si88–N209": 1.83, "Si89–N209": 1.8, "Si96–O144": 1.66, "Si96–O196": 1.69, "Si96–N209": 1.75, "O190–H210": 0.98}, "broken_bonds_angstrom": {"Si87–Si96": 3.21, "Si88–Si96": 3.15}}]}}, "charges_tried_and_not_held_with_the_passivant": {"TASK": {"−2": "an electron lay in the stack's own empty states, wholly or in part"}}, "run_times": ["r²SCAN relaxation in our DFT code, 25 runs (208 to 209 atoms): 37 to 507 s each on 16 vCPUs (AMD EPYC, AMD EPYC 9755, AMD EPYC 9R45, Intel Xeon, Intel Xeon 6975P-C, Intel Xeon Platinum 8488C).", "search of the defect's forms with the learned potential PET-MAD, 6 runs (208 to 209 atoms): 221 to 710 s each on 16 vCPUs (AMD EPYC, Intel Xeon).", "r²SCAN single point with a search for lower states in our DFT code, 4 runs (208 to 209 atoms): 89 to 239 s each on 16 vCPUs (AMD EPYC, AMD EPYC 9R45, Intel Xeon 6975P-C).", "r²SCAN rough single points on the proposed forms in our DFT code, 18 runs (208 to 209 atoms): 29 to 177 s each on 16 vCPUs (AMD EPYC, AMD EPYC 9755, Intel Xeon, Intel Xeon 6975P-C).", "r²SCAN relaxation in our DFT code, 57 runs (208 to 209 atoms): 10 to 30 s each on one H100.", "relaxations with a learned potential, and not DFT, 20 runs (208 to 209 atoms): 5 to 15 s each on one shared H100.", "r²SCAN single point with a search for lower states in our DFT code, 8 runs (208 to 209 atoms): 12 to 32 s each on one H100.", "HSE06 relaxation in our DFT code, 8 runs (208 to 209 atoms): 219 to 1,357 s each on 16 vCPUs (AMD EPYC, AMD EPYC 9755, AMD EPYC 9R45, Intel Xeon, Intel Xeon 6975P-C).", "HSE06 single point with a search for lower states in our DFT code, 8 runs (208 to 209 atoms): 34 to 135 s each on one H100.", "HSE06 relaxation in our DFT code, 13 runs (208 to 209 atoms): 17 to 34 s each on one H100.", "HISS single point with a search for lower states in our DFT code, 7 runs (208 to 209 atoms): 51 to 96 s each on one H100.", "HISS single point with a search for lower states in our DFT code (208 atoms): 58 s on one H200.", "TASK single point with a search for lower states in our DFT code, 7 runs (208 to 209 atoms): 14 to 38 s each on one H100.", "TASK single point with a search for lower states in our DFT code (208 atoms): 91 s on 16 vCPUs (AMD EPYC).", "r²SCAN displacements of hydrogen in our DFT code (209 atoms): 550 s on 16 vCPUs (AMD EPYC 9755).", "HSE06 single point with a search for lower states in our DFT code, 3 runs (209 atoms): 539 to 1,024 s each on 32 vCPUs (AMD EPYC 9755, Intel Xeon)."]}